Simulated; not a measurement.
{"title": "A matched pair for the selective deposition of Ru: Ru(EtCp)₂, with phenol as the inhibitor, on TiN(100) and on Si₃N₄", "precursor": "Ru(EtCp)₂ [bis(ethylcyclopentadienyl)ruthenium]", "inhibitor": "phenol", "series": ["Selective deposition: Ru(EtCp)₂ [bis(ethylcyclopentadienyl)ruthenium], after each inhibitor, on two surfaces. The first is bare TiN(100), and the second is amorphous Si₃N₄ with 4.3 NH₂ and 4.3 NH per nm²"], "method": "Plane-wave PAW DFT, on periodic slabs. Learned potentials quenched any glass and proposed the poses and paths, and r²SCAN+rVV10 refined the lowest, so it gives the structures, bond lengths and charges. The other functionals' energies are single points on those structures, with hybrids only where the slab has a gap. A lower pose or path may exist, and only a few sorts of first reaction were searched. On a layer those were up to three sorts at what is left of the surface, and one attack on the inhibitor.", "known_errors": "Such calculations failed our test of whether they predict a measured selectivity. A kinetic rule, which we fixed beforehand, turned their energies into a call of growth on one surface, on the other, or with no selectivity. It was right for 22 of 50 published cases (44%), where always saying “no selectivity” is right for 25. Of the 25 selective cases it got 6 and had 3 backwards, and it called 9 of the other 25 selective. Where all the functionals agreed it was right for 19 of 38. On 24 further cases it got 11, as does that same guess. This tests the slabs, the energies and that rule together, and says nothing of any one energy's accuracy. The simpler comparisons of rates that are given here weren't tested themselves, and neither they nor the methods' agreement should be read as a forecast of whether or where a film grows. Each surface is one small, ideal patch, which is taken to stay as it is. A rate is that of the most reactive site that was found, however scarce, so a face with few such sites can seem as reactive as one with many. Steps, grain boundaries, dirt, later reactions, the precursor's decomposition in the gas and the growth of nuclei are left out, so a ratio of first steps' rates isn't a film's selectivity. This method's transition states missed our check against measurements: r²SCAN+rVV10 put 18 of 19, mostly of small molecules on silicon and metals, lower against the gas than experiments do, and was off by 0.38 eV on average (76% of their mean size, or 3.7 decades in a rate at 250 °C), and rev-vdW-DF2 by 0.30 eV (59%). A second check judged r²SCAN+rVV10's mean errors by pass marks that we fixed beforehand. Its measurements are mostly of small molecules, and its desorptions mostly of weakly bound ones, near 200 K. The 55 free-energy barriers to desorption from metals were 22% off, mostly too high, which passes, but is no better than guessing one value for all (rev-vdW-DF2 was 30% off, mostly too low, and misses). Without Au and Ag r²SCAN+rVV10's error is 32%, which would miss. The 31 on bare oxides and graphite were 18% off, which passes (rev-vdW-DF2 was 29% off, and misses). The 20 prefactors of desorption were 1.5 decades off, mostly too high, which only just passes, but is no better than guessing one value for all. The 16 free-energy barriers to a first reaction on metals were 26% off, mostly too low, which misses (rev-vdW-DF2 was 26% off, mostly too low, and misses). The 14 free-energy barriers to a layer's decomposition on metals were 51% off, mostly too high, which misses, and is no better than guessing one value for all (rev-vdW-DF2 was 50% off, and misses). The worst was four times too high, in a perfect layer that left its fragments no free site, and 3 more layers gave no value. The 10 chances that a precursor reacts at a collision were 4.2 decades off, too high in 8, which misses, and is no better than guessing one value for all (rev-vdW-DF2 was 4.0 decades off, too high in 8, and misses). About half of those references are our estimates from the dose that saturates a face, whereas the calculation is for its best site. The 12 chances that H₂ or CH₄ reacts at a collision with a metal were 1.6 decades off, too high in 12, which passes (rev-vdW-DF2 was 1.0 decades off, too high in 10, and passes). The 43 full layers' densities were 27% off, which misses. On metals the outcome was right for 42 of 43 molecules that react on heating, and 18 of 27 that leave whole, which misses. Another 5 of its slowest cases hadn't ended. No rate was checked for a precursor of Mo, Ru or Hf, on a native oxide, or for any precursor on a layer. The Si₃N₄ slab isn't in its lowest form. The values here count from the slab as it was prepared, unless they say otherwise.", "definitions": "Energies are electronic ones, in eV, with no zero-point term. A binding energy, a top and a reaction energy count from the surface and the molecule apart, and are negative where they lie lower. A reaction's top is its highest saddle, or what stands in for one, and its products may lie higher still. Its barrier is that top above the whole molecule's bound state, as it's given. No barrier was searched between that state and the gas or a path's start, so the desorption barrier is taken as the binding's size. A reaction's values are those of the site where its path was followed, and its product may lie lower at another. A table of the fastest reaction's rates takes each method's own fastest at each temperature. But on a layer each reaction's way in from the gas was followed too, and gives the top where it's the harder step. A star marks what is bound to the surface, and ·H a molecule or ligand that has taken up a hydrogen.", "rates": {"about": "Rates are by transition-state theory, from each named method's energies on r²SCAN+rVV10's structures, with a value for each temperature. The spread is the range of the methods' logarithms. rev-vdW-DF2 and optB88-vdW are close kin, so their agreement shows little. Gases are ideal, with their translation, rigid rotation, symmetry number and spin. Calculated vibrations are r²SCAN+rVV10's harmonic ones, of the whole molecule and of the surface's light atoms that it engages. A small imaginary one counts as real, and any under 50 cm⁻¹ is raised to that. Estimated vibrations come from a rule of ours, which turns a gas's rigid motions into soft vibrations and is fitted to calculated ones, so their prefactors are only typical ones. On 919 calculated states, most of them outside that fit, it misses the free energy's thermal part by 12% on average (about 13-fold in a rate at 280 °C), and by far more with bulky ligands, so it's shifted to match a like calculated state where there is one. For a bulky precursor that is bonded or reacting on an insulator's layer, that shift instead comes from fits of ours to how tightly its structure is held, made on about 4,000 calculated states. With each face left out in turn, they miss those states' thermal part by 5% on average (about threefold in a rate at 250 °C). They're less sure in the most crowded states, and at a top that is no saddle. On a conductor's layer the same fits are used, and are less sure, since they were made on insulators. They're corrected there by half of their mean miss on the clean face, for that precursor or else for others. Every site is taken to cover 0.2 nm², to match the calculated one, to ignore its neighbours and to trap each molecule that strikes it while it's empty. Desorption follows from that by detailed balance. “At once” marks a constant over kT/h, about 10¹³ s⁻¹, where this theory fails and no spread is given. A reaction's rate is how fast an unreacted site is converted for good, if that were its only reaction. A product can fall back until its by-product leaves, or until a further step uses it up, which is assumed to take a second. Only the time that a site spends unreacted is counted, so a rate can exceed that step's. An H atom that splits off an arriving molecule on a metal is assumed not to return. The rate includes the wait for a molecule, so it can't exceed the collisions, and methods that all reach that limit may still differ on the barrier. Tunnelling, other conformers and a weakly bound molecule's free gliding are left out, so the spread isn't the whole error. These are single steps on an ideal face, and not rates of growth.", "celsius": [150, 250, 350], "pressures_Pa": {"precursor": 10, "inhibitor": 100}}, "surfaces": {"TiN(100)": {"is": "bare TiN(100)", "work_function_eV": {"r²SCAN+rVV10": 2.79}}, "Si₃N₄": {"is": "amorphous Si₃N₄ with 4.3 NH₂ and 4.3 NH per nm²", "note": "This is one patch of 1.2 nm² of one glass, whose sites differ from each other and from other patches'. Its top has tetrahedra that share an edge, which may be unusually reactive.", "slab's_band_edges_from_the_vacuum_eV": {"r²SCAN+rVV10": {"highest_filled": -4.53, "lowest_empty": -0.76}, "HSE06-D3(BJ)": {"highest_filled": -5.15, "lowest_empty": -0.75}}}}, "precursor_on_the_clean_surfaces": {"TiN(100)": {"cell": "1.16 nm², 104 atoms before the gas, 3×3 k-points and 510 eV", "doubts": ["Some of these results are doubtful; see the notes after them."], "whole_molecule": {"held_by": "no bond or hydrogen bond, going by distances", "shortest_distances_Å": {"its C to the face's Ti": 2.78}, "bader_charge_of_the_bound_molecule_e": -0.08, "binding_energy_eV": {"r²SCAN+rVV10": -1.09, "rev-vdW-DF2": -0.86, "optB88-vdW": -1.1, "spread": "0.24 eV (22%)"}, "vibrations": "calculated", "desorption": {"log10_prefactor_per_second_at_250_C": 17.9, "log10_rate_constant_per_second": {"r²SCAN+rVV10": [5.9, 8.2, 9.8], "rev-vdW-DF2": [8.6, 10.4, 11.6], "optB88-vdW": [5.8, 8.2, 9.7], "spread": [2.8, 2.2, 1.9]}}}, "fastest_reaction_by_r²SCAN+rVV10_at_250_C": {"equation": "Ru(EtCp)₂ → C₁₄H₁₇Ru* + H*, by C–H scission, on the face's metal atoms", "doubts": ["Some of these results are doubtful; see the notes after them."], "sort": "scission of one of its C–H bonds on the face's metal atoms", "lengths_at_its_top_Å": {"C–H, parting": 2.07}, "bader_charge_of_the_gas's_atoms_at_its_end_e": -1.14, "reaction_energy_eV": {"r²SCAN+rVV10": -0.68, "rev-vdW-DF2": -0.2, "optB88-vdW": -0.58, "spread": "0.48 eV (71%)"}, "vibrations": "calculated", "log10_prefactor_per_second_at_250_C": 13.2, "notes_on_the_results": {"doubts": ["By r²SCAN+rVV10 at 250 °C its H could return within a second, so its rate holds only if that H is carried off.", "On its path the molecule comes near its periodic image, so the values include that contact.", "Its reaction energy is that of a lower form of the product, to which no way was calculated."]}}, "other_reactions": [{"equation": "Ru(EtCp)₂ → C₁₄H₁₇Ru* + H*, by C–H scission, with the H going to the face's N", "doubts": ["Some of these results are doubtful; see the notes after them."], "r²SCAN+rVV10": {"reaction_energy_eV": -0.38}, "notes_on_the_results": {"doubts": ["At 250 °C its product mostly falls back.", "On its path the molecule comes near its periodic image, so the values include that contact."]}}, {"equation": "Ru(EtCp)₂ → Ru(EtCp)* + EtCp*", "r²SCAN+rVV10": {"reaction_energy_eV": -1.98}}], "notes_on_the_results": {"doubts": ["The program warned of the electronic state or energy of the bound molecule (density in vacuum)."]}}, "Si₃N₄": {"cell": "1.16 nm², 105 atoms before the gas, 1×1 k-points and 510 eV", "doubts": ["Some of these results are doubtful; see the notes after them."], "whole_molecule": {"held_by": "no bond or hydrogen bond, going by distances", "shortest_distances_Å": {"its H to the face's Si": 2.65}, "bader_charge_of_the_bound_molecule_e": -0.01, "binding_energy_eV": {"r²SCAN+rVV10": -0.91, "rev-vdW-DF2": -0.8, "optB88-vdW": -1.08, "HSE06-D3(BJ)": -1.05, "ωB97M-V": -1.04, "spread": "0.28 eV (31%)"}, "vibrations": "calculated", "desorption": {"log10_prefactor_per_second_at_250_C": 17.6, "log10_rate_constant_per_second": {"r²SCAN+rVV10": [8.0, 9.8, 11.0], "rev-vdW-DF2": [9.3, 10.9, 12.0], "optB88-vdW": [6.0, 8.2, 9.7], "HSE06-D3(BJ)": [6.3, 8.5, 9.9], "ωB97M-V": [6.5, 8.6, 10.0], "spread": [3.3, 2.7, 2.3]}}}, "fastest_reaction_by_r²SCAN+rVV10_at_250_C": {"equation": "N–H* + Ru(EtCp)₂ → N–Ru(EtCp)* + EtCpH", "doubts": ["Some of these results are doubtful; see the notes after them."], "sort": "exchange of its EtCp with the face's N–H", "lengths_at_its_top_Å": {"N–H, parting": 1.43, "H–C, forming": 1.29, "Ru–N, forming": 2.11}, "reaction_energy_with_the_by_product_in_the_gas_eV": {"r²SCAN+rVV10": 1.74, "rev-vdW-DF2": 1.67, "optB88-vdW": 1.47, "HSE06-D3(BJ)": 1.69, "ωB97M-V": 1.82, "spread": "0.35 eV (20%)"}, "desorption_barrier_of_the_by_product_eV": {"r²SCAN+rVV10": 0.66, "rev-vdW-DF2": 0.56, "optB88-vdW": 0.74, "HSE06-D3(BJ)": 0.54, "ωB97M-V": 0.48, "spread": "0.26 eV (39%)"}, "vibrations": "calculated", "log10_prefactor_per_second_at_250_C": 12.3, "notes_on_the_results": {"doubts": ["A stretch of its way has no located saddle, and a higher one may lie there.", "A path with a saddle 0.18 eV lower was passed over, for its poorer product or its other stages."]}}, "notes_on_the_results": {"doubts": ["The bound molecule comes within 2.7 Å of its periodic image, so its energy includes that contact."]}}}, "inhibitor_on_the_clean_surfaces": {"TiN(100)": {"cell": "1.16 nm², 104 atoms before the gas, 3×3 k-points and 540 eV", "whole_molecule": {"held_by": "1 bond between its O and the face's Ti and 1 hydrogen bond between its H and the face's N", "shortest_distances_Å": {"its O to the face's Ti": 2.41, "its H to the face's N": 2.14}, "bader_charge_of_the_bound_molecule_e": -0.08, "binding_energy_eV": {"r²SCAN+rVV10": -1.13, "rev-vdW-DF2": -0.92, "optB88-vdW": -1.07, "spread": "0.21 eV (19%)"}, "vibrations": "calculated", "desorption": {"log10_prefactor_per_second_at_250_C": 17.3, "log10_rate_constant_per_second": {"r²SCAN+rVV10": [4.9, 7.3, 8.9], "rev-vdW-DF2": [7.3, 9.2, 10.5], "optB88-vdW": [5.6, 7.8, 9.3], "spread": [2.4, 1.9, 1.6]}}}, "fastest_reaction_by_r²SCAN+rVV10_at_250_C": {"equation": "phenol → OPh* + H*, by O–H scission, with the H going to the face's N", "doubts": ["Some of these results are doubtful; see the notes after them."], "sort": "scission of its O–H bond at the face's N", "lengths_at_its_top_Å": {"O–H, parting": 1.19, "H–N, forming": 1.35}, "bader_charge_of_the_gas's_atoms_at_its_end_e": -0.36, "vibrations": "calculated", "log10_prefactor_per_second_at_250_C": 12.6, "notes_on_the_results": {"doubts": ["By r²SCAN+rVV10 at 250 °C its H could return within a second, so its rate holds only if that H is carried off."]}}, "other_reactions": [{"equation": "phenol → C₆H₅O* + H*, by C–H scission, with the H going to the face's N", "notes_on_the_results": {"doubts": ["At 250 °C its product mostly falls back."]}}, {"equation": "phenol → C₆H₅O* + H*, by C–H scission, on the face's metal atoms", "doubts": ["Some of these results are doubtful; see the notes after them."], "notes_on_the_results": {"doubts": ["Its reaction energy is that of a lower form of the product, to which no way was calculated."]}}]}, "Si₃N₄": {"cell": "1.16 nm², 105 atoms before the gas, 1×1 k-points and 540 eV", "whole_molecule": {"held_by": "1 hydrogen bond between its H and the face's N and 1 hydrogen bond between its O and the face's H", "shortest_distances_Å": {"its H to the face's N": 1.67, "its O to the face's H": 2.2}, "its_most_stretched_bond": "O–H, by 5%", "bader_charge_of_the_bound_molecule_e": -0.07, "binding_energy_eV": {"r²SCAN+rVV10": -1.11, "rev-vdW-DF2": -1.01, "optB88-vdW": -1.17, "HSE06-D3(BJ)": -1.19, "ωB97M-V": -1.09, "spread": "0.18 eV (16%)"}, "vibrations": "calculated", "desorption": {"log10_prefactor_per_second_at_250_C": 17.8, "log10_rate_constant_per_second": {"r²SCAN+rVV10": [5.7, 8.0, 9.6], "rev-vdW-DF2": [6.8, 8.9, 10.3], "optB88-vdW": [5.0, 7.5, 9.1], "HSE06-D3(BJ)": [4.8, 7.3, 8.9], "ωB97M-V": [5.9, 8.2, 9.7], "spread": [2.0, 1.6, 1.4]}}}, "fastest_reaction_by_r²SCAN+rVV10_at_250_C": {"equation": "phenol → OPh* + H*, by O–H scission, opening one of the face's Si–N bonds", "sort": "scission of its O–H bond", "lengths_at_its_top_Å": {"O–H, parting": 2.26, "N–Si, parting": 1.92, "H–N, forming": 1.02, "O–Si, forming": 2.34}, "bader_charge_of_the_gas's_atoms_at_its_end_e": -0.49, "vibrations": "calculated", "log10_prefactor_per_second_at_250_C": 12.7}, "other_reactions": [{"equation": "NH₂* + phenol → OPh* + NH₃", "r²SCAN+rVV10": {"reaction_energy_with_the_by_product_in_the_gas_eV": -0.73}}]}}, "inhibitor_layers": {"TiN(100)": {"form": "a layer of C₆H₅O from phenol, held by O–Ti bonds (phenol → C₆H₅O* + ½ H₂)", "doubts": ["Some of these results are doubtful; see the notes after them."], "molecules_in_the_cell": 10, "molecules_per_nm2": 5.6, "height_Å": 6.7, "bonds_to_the_face": {"O–Ti": {"for_each_molecule": 1.0, "mean_Å": 1.82}}, "share_of_the_face_hidden_from_above": 1.0, "widest_opening_from_above_Å": 0.0, "widest_opening_with_one_missing_Å": 1.2, "energy_of_adding_the_first_eV": {"r²SCAN+rVV10": -1.96, "rev-vdW-DF2": -1.63, "optB88-vdW": -1.84, "spread": "0.33 eV (17%)"}, "notes_on_the_results": {"doubts": ["The program warned of the cell with 6 molecules (density in vacuum).", "The program warned of the cell with 7 molecules (density in vacuum).", "The program warned of the cell with 8 molecules (density in vacuum).", "The program warned of the cell with 9 molecules (density in vacuum).", "The program warned of the cell with 10 molecules (density in vacuum).", "The program warned of the cell with 11 molecules (density in vacuum).", "The program warned of the layer with a hole (density in vacuum)."]}}, "Si₃N₄": {"form": "a layer of C₆H₅O and H from phenol, held by O–Si bonds, in which each molecule has opened one of the face's own bonds (phenol → C₆H₅O* + H*)", "doubts": ["Some of these results are doubtful; see the notes after them."], "molecules_in_the_cell": 2, "molecules_per_nm2": 1.7, "height_Å": 4.6, "bonds_to_the_face": {"O–Si": {"for_each_molecule": 1.0, "mean_Å": 1.67}}, "share_of_the_face_hidden_from_above": 0.52, "widest_opening_from_above_Å": 4.8, "widest_opening_with_one_missing_Å": 8.1, "face's_protons_left_in_the_cell": {"N–H": 17}, "energy_of_adding_the_first_eV": {"r²SCAN+rVV10": -1.89, "rev-vdW-DF2": -1.61, "optB88-vdW": -1.81, "HSE06-D3(BJ)": -1.89, "ωB97M-V": -1.92, "spread": "0.31 eV (16%)"}, "notes_on_the_results": {"doubts": ["Its first molecule's energy is -1.89 eV in r²SCAN+rVV10, where the separate calculation of its reactions on the clean face gave -1.45, at another site or in another pose or cell."]}}}, "precursor_on_a_full_layer": {"TiN(100)": {"cell": "1.78 nm², with 280 atoms in the slab and its layer, 2×2 k-points and a cutoff of 540 eV", "not_searched": ["The clean face's reaction Ru(EtCp)₂ → Ru(EtCp)* + EtCp* wasn't searched here.", "The clean face's reaction Ru(EtCp)₂ → C₁₄H₁₇Ru* + H*, by C–H scission, with the H going to the face's N wasn't searched here."], "whole_molecule": {"held_by": "no bond or hydrogen bond, going by distances", "shortest_distances_Å": {"its H to an inhibitor's H": 2.05}, "height_of_its_Ru_above_the_undisturbed_layer's_highest_heavy_atom_Å": 4.1, "bader_charge_of_the_bound_molecule_e": 0.01, "binding_energy_eV": {"r²SCAN+rVV10": -0.64, "rev-vdW-DF2": -0.6, "optB88-vdW": -0.85, "spread": "0.25 eV (39%)"}, "vibrations": "estimated", "desorption": {"log10_rate_constant_per_second": {"r²SCAN+rVV10": [11.9, "at once", "at once"], "rev-vdW-DF2": [12.4, "at once", "at once"], "optB88-vdW": [9.4, 11.1, 12.3], "spread": [3.0, null, null]}}}}, "Si₃N₄": {"note": "These take the layer as given, though r²SCAN+rVV10 doesn't show it to stay at 150 or 350 °C.", "cell": "1.16 nm², with 131 atoms in the slab and its layer, 1×1 k-points and a cutoff of 540 eV", "whole_molecule": {"held_by": "no bond or hydrogen bond, going by distances", "shortest_distances_Å": {"its H to the face's H": 2.01}, "height_of_its_Ru_above_the_undisturbed_layer's_highest_heavy_atom_Å": -1.1, "bader_charge_of_the_bound_molecule_e": -0.01, "binding_energy_eV": {"r²SCAN+rVV10": -1.07, "rev-vdW-DF2": -0.95, "optB88-vdW": -1.32, "HSE06-D3(BJ)": -1.2, "ωB97M-V": -1.21, "spread": "0.37 eV (35%)"}, "vibrations": "estimated", "desorption": {"log10_prefactor_per_second_at_250_C": 18.2, "log10_rate_constant_per_second": {"r²SCAN+rVV10": [6.8, 9.0, 10.5], "rev-vdW-DF2": [8.2, 10.1, 11.4], "optB88-vdW": [3.8, 6.6, 8.5], "HSE06-D3(BJ)": [5.3, 7.8, 9.4], "ωB97M-V": [5.2, 7.7, 9.4], "spread": [4.4, 3.5, 2.9]}}}, "fastest_reaction_by_r²SCAN+rVV10_at_250_C": {"equation": "N–H* + Ru(EtCp)₂ → N–Ru(EtCp)* + EtCpH", "sort": "exchange of its EtCp with the face's N–H", "lengths_at_its_top_Å": {"N–H, parting": 1.39, "H–C, forming": 1.34, "Ru–N, forming": 2.15}, "reaction_energy_with_the_by_product_in_the_gas_eV": {"r²SCAN+rVV10": 1.91, "rev-vdW-DF2": 1.84, "optB88-vdW": 1.55, "HSE06-D3(BJ)": 1.81, "ωB97M-V": 1.94, "spread": "0.39 eV (20%)"}, "desorption_barrier_of_the_by_product_eV": {"r²SCAN+rVV10": 0.94, "rev-vdW-DF2": 0.85, "optB88-vdW": 1.06, "HSE06-D3(BJ)": 0.77, "ωB97M-V": 0.71, "spread": "0.35 eV (37%)"}, "vibrations": "estimated", "log10_prefactor_per_second_at_250_C": 12.6}}}, "precursor_on_a_layer_with_one_molecule_missing": {"TiN(100)": {"cell": "1.78 nm², with 268 atoms in the slab and its layer, 2×2 k-points and a cutoff of 540 eV", "doubts": ["Some of these results are doubtful; see the notes after them."], "not_searched": ["The clean face's reaction Ru(EtCp)₂ → Ru(EtCp)* + EtCp* wasn't searched here.", "The clean face's reaction Ru(EtCp)₂ → C₁₄H₁₇Ru* + H*, by C–H scission, with the H going to the face's N wasn't searched here.", "The products of scission of one of its C–H bonds on the face's metal atoms didn't keep their bonds as DFT relaxed them."], "whole_molecule": {"held_by": "no bond or hydrogen bond, going by distances", "shortest_distances_Å": {"its Ru to an inhibitor's H": 3.25}, "height_of_its_Ru_above_the_undisturbed_layer's_highest_heavy_atom_Å": 3.5, "bader_charge_of_the_bound_molecule_e": 0.01, "binding_energy_eV": {"r²SCAN+rVV10": -0.58, "rev-vdW-DF2": -0.5, "optB88-vdW": -0.7, "spread": "0.20 eV (34%)"}, "vibrations": "estimated", "desorption": {"log10_rate_constant_per_second": {"r²SCAN+rVV10": [12.7, "at once", "at once"], "rev-vdW-DF2": ["at once", "at once", "at once"], "optB88-vdW": [11.2, 12.6, "at once"]}}}, "notes_on_the_results": {"doubts": ["The search took the layer to a lower form. Relaxed alone in r²SCAN+rVV10, it lies 0.36 eV lower for the bound precursor, and that energy counts from it. No barrier to the layer's change was calculated."]}}, "Si₃N₄": {"note": "These take the layer as given, though r²SCAN+rVV10 doesn't show it to stay at 150 or 350 °C.", "cell": "1.16 nm², with 118 atoms in the slab and its layer, 1×1 k-points and a cutoff of 540 eV", "whole_molecule": {"held_by": "no bond or hydrogen bond, going by distances", "shortest_distances_Å": {"its C to the face's H": 2.27}, "height_of_its_Ru_above_the_undisturbed_layer's_highest_heavy_atom_Å": -1.5, "bader_charge_of_the_bound_molecule_e": -0.01, "binding_energy_eV": {"r²SCAN+rVV10": -1.2, "rev-vdW-DF2": -1.11, "optB88-vdW": -1.5, "HSE06-D3(BJ)": -1.36, "ωB97M-V": -1.36, "spread": "0.39 eV (32%)"}, "vibrations": "estimated", "desorption": {"log10_prefactor_per_second_at_250_C": 18.2, "log10_rate_constant_per_second": {"r²SCAN+rVV10": [5.3, 7.8, 9.4], "rev-vdW-DF2": [6.4, 8.7, 10.2], "optB88-vdW": [1.7, 4.9, 7.0], "HSE06-D3(BJ)": [3.4, 6.3, 8.2], "ωB97M-V": [3.4, 6.2, 8.1], "spread": [4.7, 3.8, 3.2]}}}, "fastest_reaction_by_r²SCAN+rVV10_at_250_C": {"equation": "N–H* + Ru(EtCp)₂ → N–Ru(EtCp)* + EtCpH", "doubts": ["Some of these results are doubtful; see the notes after them."], "sort": "exchange of its EtCp with the face's N–H", "lengths_at_its_top_Å": {"N–H, parting": 1.43, "H–C, forming": 1.29, "Ru–N, forming": 2.14}, "reaction_energy_with_the_by_product_in_the_gas_eV": {"r²SCAN+rVV10": 2.16, "rev-vdW-DF2": 2.13, "optB88-vdW": 1.82, "HSE06-D3(BJ)": 2.04, "ωB97M-V": 2.16, "spread": "0.34 eV (16%)"}, "desorption_barrier_of_the_by_product_eV": {"r²SCAN+rVV10": 1.43, "rev-vdW-DF2": 1.37, "optB88-vdW": 1.55, "HSE06-D3(BJ)": 1.32, "ωB97M-V": 1.24, "spread": "0.31 eV (22%)"}, "vibrations": "estimated", "log10_prefactor_per_second_at_250_C": 13.1, "notes_on_the_results": {"doubts": ["Its saddle wasn't followed down to the reactants and the products."]}}}}, "comparison": {"about": "These are calculated steps on ideal slabs, and no forecast of whether or where a film grows, even where the methods agree. A rule that we built on such steps called 22 of 50 published cases of selective deposition rightly (44%), where always saying “no selectivity” gets 25. What follows comes from the same states as the rates above. The precursor's uptake is how often an empty site gains it for at least a second. Where the bound molecule stays that long, every collision is assumed to count, less any that a calculated saddle before that state turns back. Otherwise it's the collisions times the chance of its likeliest reaction that leaves its central atom there. It has a range where a product can fall back or carry that atom off, or where the whole molecule, if it ignored its neighbours, would fill most sites but leaves within a second, as the further step that uses that state up takes a second or no time. Where r²SCAN+rVV10 has a by-product leave within that second, its calculated exit is the further step, and gives no range. By our own criterion the inhibitor stays where a lone molecule takes the layer's form within 100 s at 100 Pa, and then can't return to the gas within a second. A form that loses an H to a metal, or an acidic one to a bare metallic nitride's N or a metal's adsorbed O (whose hop to the metal is assumed), stays instead unless it's over 0.2 eV uphill in free energy, with that H adsorbed or gone as H₂ at 0.1 Pa, and always where we lack the H's energy. The layer is then taken to be complete, unless heat removes one of its molecules, or takes one over the top of a scission on a metal (other than a β hydrogen's), within a second, which may only thin it, and the precursor then has no rate. Nor has it where a form that wouldn't last crosses such a top, or loses one of two fragments other than H, sooner than it returns to the gas. Otherwise, where no form stays the surface is taken to be clean, though a few molecules may still break there, and where only another form does, whose layer wasn't calculated, the precursor has no rate. A layer is full by our own cut-off on what a further molecule gains, and a missing molecule's site is as it was before the inhibitor came. Further bonds, cross-links and reactions of a molecule's leftover ligands are left out, and only a few sorts of loss were searched. A form that has given off a by-product is assumed not to return, though on a hydroxylated oxide it might, by taking a neighbouring OH's proton.", "the_inhibitor's_fate": {"TiN(100)": {"note": "These leave out its decomposition, which has no calculated rate.", "r²SCAN+rVV10": ["stays unless it decomposes", "stays unless it decomposes", "stays unless it decomposes"], "rev-vdW-DF2": ["stays unless it decomposes", "stays but may not fill its layer", "stays but may not fill its layer"], "optB88-vdW": ["stays unless it decomposes", "stays unless it decomposes", "stays unless it decomposes"]}, "Si₃N₄": {"note": "These leave out its decomposition, which has no calculated rate.", "r²SCAN+rVV10": ["doesn't stay by the paths that were found", "stays", "stays in another form"], "rev-vdW-DF2": ["doesn't stay by the paths that were found", "stays", "stays in another form"], "optB88-vdW": ["stays", "stays", "stays in another form"], "HSE06-D3(BJ)": ["doesn't stay by the paths that were found", "stays", "stays in another form"], "ωB97M-V": ["doesn't stay by the paths that were found", "reacts too slowly to stay", "stays"]}}, "log10_of_the_precursor's_uptake_on_TiN(100)_over_that_on_Si₃N₄": {"without the inhibitor": {"r²SCAN+rVV10": ["16.6 to 21.8", "13.5 to 17.7", "11.4 to 15.0"], "rev-vdW-DF2": ["14.8 to 18.7", "12.1 to 15.2", "10.2 to 12.9"], "optB88-vdW": ["14.2 to 17.1", "11.6 to 13.9", "9.8 to 11.8"], "spread": [4.7, 3.8, 3.2]}}, "at_250_C": {"the inhibitor": "By r²SCAN+rVV10, on TiN(100) the inhibitor stays unless it decomposes, and on Si₃N₄ it stays. On TiN(100) the layer's form lasts only if the H that it loses is carried off. On TiN(100) no rate is given for the layer's loss by heat or H₂. On Si₃N₄ no rate is given for the layer's loss by heat or H₂. By ωB97M-V, on Si₃N₄ it reacts too slowly to stay.", "without the inhibitor": "By r²SCAN+rVV10, on TiN(100) the precursor is taken up by reacting (Ru(EtCp)₂ → C₁₄H₁₇Ru* + H*, by C–H scission, on the face's metal atoms), at about 10^-3 s⁻¹, or at about 10^1 s⁻¹ if the product of another path (Ru(EtCp)₂ → C₁₄H₁₇Ru* + H*, by C–H scission, with the H going to the face's N), which can fall back, is used up at once. On TiN(100) that holds only if the H that it loses doesn't return. On Si₃N₄ the precursor is taken up by reacting (N–H* + Ru(EtCp)₂ → N–Ru(EtCp)* + EtCpH), at under 10^-10 s⁻¹. On Si₃N₄ part of that reaction's way has no calculated top, so the rate may be too high. On Si₃N₄ that reaction may have an easier way than the one that is given, so the rate may be too low. Its calculated uptake is at least tenfold faster on TiN(100) by all 3 methods."}}, "run_times": {"about": "Measured hours of all the calculations that this pair draws on, most of which other records share. A card is a GPU.", "programs": ["dft", "dft", "PET-MAD-S 1.6.0", "simple-dftd3 1.7"], "r²SCAN+rVV10": {"core_hours": 1511.25, "card_hours": 0.33}, "rev-vdW-DF2": {"core_hours": 177.99}, "optB88-vdW": {"core_hours": 194.35}, "HSE06-D3(BJ)": {"core_hours": 22.85, "card_hours": 0.04}, "ωB97M-V": {"core_hours": 154.56, "card_hours": 0.07}, "searches, and other runs": {"core_hours": 729.24, "card_hours": 0.27}}}